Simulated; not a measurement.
{"formula": "Ca2LaPtO6", "space_group": "P2_1/c", "property": "orbital make-up of the electronic states", "method": {"name": "r²SCAN, with Löwdin's projections of the states", "program": "our DFT code", "known_error": "In our tests on 61 crystals, our DFT code and VASP agreed within 0.05 eV on a centre and 1 point on a share nine times in ten, but another choice of orbitals often changes a share by 10 to 60% of itself, and typically moves a centre by 0.1 eV, or by 0.3 for an early metal's d and 0.7 for a metal's p."}, "notes": ["Our DFT code projects the states on free atoms' orbitals, made orthogonal by Löwdin's method, and our own script averages over energy, so counts and shares are approximate.", "A shell's centre is the mean energy of the middle 80% of its filled states, over all its element's atoms, and its marks are the means around their 10% and 90% points. Its count includes its share of the bonds, so a formally empty shell has one too.", "What a shell has below the lowest energy that is counted, as in the 2s bands of N, O and F, is left out, so its count can be short.", "Energies are from the Fermi level, and states are counted down to −12 eV. A shell may have gaps between its marks, so its centre is a mean and needn't be a level. Weight in a distant band can pull a mark far out, and the centre too.", "Densities of states are of both spins, and are converged to about 5%, except beside narrow peaks and in dips. Those at the Fermi level are averaged over about 0.1 eV, so beside a steep edge they take in its tail.", "The rest of the states lies in shells that aren't named, such as most elements' outer s, or in no orbital, as between the atoms. Most metals' empty p shells aren't projected on, so their neighbours' counts and shares take in part of that weight.", "The empty d shell of Ca is projected on for the shares, and not for the counts.", "The d shells of Ca and La are wide enough to take in part of the neighbours' states, so their weight in the filled states and at the Fermi level can be too high.", "The f shell of La is empty in the free atom, so its count is mixed in from other states, and its weight in the filled states and at the Fermi level depends much on the projection.", "These states are calculated without spin–orbit coupling, which would split Pt 5d.", "The remaining notes are on the crystal's structure and ground state.", "Without a U, r²SCAN can turn an insulating oxide or halide with moments into a metal.", "The magnetic orders were compared without spin–orbit coupling, which is strong on Pt, and can change which is lowest.", "r²SCAN can give a metal moments that are too large, or that the real one lacks, and can choose the wrong order."], "caution": "The crystal's structure or ground state is in some doubt; see the notes after the results.", "structure": {"cell": {"a": 5.668, "b": 5.923, "c": 9.877, "beta": 124.12}, "sites": [["Ca", "4e", 0.2699, 0.0574, 0.7464], ["La", "2a", 0, 0, 0], ["Pt", "2d", 0.5, 0, 0.5], ["O", "4e", 0.1512, 0.0614, 0.2787], ["O", "4e", 0.2813, 0.6843, 0.0624], ["O", "4e", 0.4094, 0.2261, 0.078]], "relaxed_in": "r²SCAN", "starting_structure": "a calculated one from the Alexandria database"}, "values": {"filled_shells": {"La 5d": {"electrons_per_atom": 1.3, "centre_eV": -3.03, "lower_mark_eV": -5.7, "upper_mark_eV": -1.1}, "La 4f": {"electrons_per_atom": 0.3, "centre_eV": -1.89, "lower_mark_eV": -4.5, "upper_mark_eV": -0.4}, "Pt 5d": {"electrons_per_atom": 7.3, "centre_eV": -4.26, "lower_mark_eV": -5.9, "upper_mark_eV": -0.3}, "O 2p": {"electrons_per_atom": 5.0, "centre_eV": -2.54, "lower_mark_eV": -5.4, "upper_mark_eV": -0.8}}, "states_at_the_fermi_level_per_eV_per_atom": 0.33, "mean_states_per_eV_per_atom_in_ranges_from_the_fermi_level": {"−1.5 to 0 eV": 0.67, "−0.3 to 0 eV": 0.61, "0 to 0.3 eV": 0.33, "0 to 1.5 eV": 0.067}, "shares_at_the_fermi_level_percent": {"O 2p": 54, "Pt 5d": 38, "Ca 3d": 3, "La 4f": 1, "La 5d": 1, "the rest": 3}, "states_at_the_fermi_level_per_eV_per_atom_of_its_element": {"Ca 3d": 0.047, "La 5d": 0.033, "La 4f": 0.035, "Pt 5d": 1.26, "O 2p": 0.3}}, "ground_state": {"method": "r²SCAN", "program": "our DFT code", "energy_above_hull_meV_per_atom": 111, "magnetic_order": "ferromagnetic"}, "notes_on_the_results": {"notes": ["Within 1.5 eV of the Fermi level the density of states, per eV and atom and averaged over about 0.1 eV, is highest (1.37) at −1.45 eV. It stays above half of that from −2.53 to −1.18 eV, which reaches beyond those 1.5 eV. Within 1.5 eV of the Fermi level it is lowest (0.000) at the upper end of that range.", "The remaining notes are on the crystal's structure and ground state.", "Spin–orbit coupling takes the ground state's density of states at the Fermi level from 0.33 to 0.51 per eV per atom. So large a change may come from a sharp peak, and is then unreliable.", "Spin–orbit coupling takes the ground state's largest spin moment from 0.35 to 0.21 μB."]}, "run_times": {"this_property": ["Our DFT code, r²SCAN single point with density of states, 2 runs (20 atoms, 180 k-points, 1,056-point k-mesh for the density of states, spin-polarised): 2.5 to 2.9 min each on 16 vCPUs (AMD EPYC).", "Of these, the runs added for the analysis of the shells (methods run: r²SCAN) used 46 vCPU-minutes.", "Of these, the runs added for the analysis of the Fermi level (methods run: r²SCAN) used 40 vCPU-minutes.", "A calculation may also rest on runs that weren't added for it."]}}